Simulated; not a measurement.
{"formula": "V2RhPt3", "space_group": "Pmm2", "property": "a calculation that gave no result", "of": {"calculation": "magnetocrystalline anisotropy", "settings": {"functional": "r2SCAN", "self-consistent": false}}, "method": {"name": "magnetocrystalline anisotropy, for the crystal as relaxed in r²SCAN", "program": "dft"}, "caution": "The crystal's structure or ground state is in some doubt; see the notes after the results.", "structure": {"cell": {"a": 2.717, "b": 3.75, "c": 8.398}, "sites": [["V", "1a", 0, 0, 0], ["V", "1d", 0.5, 0.5, 0.4886], ["Rh", "1a", 0, 0, 0.3376], ["Pt", "1a", 0, 0, 0.6542], ["Pt", "1d", 0.5, 0.5, 0.1636], ["Pt", "1d", 0.5, 0.5, 0.8382]], "relaxed_in": "r²SCAN", "starting_structure": "a calculated one from the Open Quantum Materials Database"}, "ground_state": {"method": "r²SCAN", "program": "dft", "energy_above_hull_meV_per_atom": 34, "magnetic_order": "antiferromagnetic"}, "notes_on_the_results": {"notes": ["The anisotropy is not settled, since the spins' response to spin–orbit coupling comes out unstable. An unstable response may be the method's fault, or the calculated collinear order may be no minimum.", "The remaining notes are on the crystal's structure and ground state.", "Only some starts reach its moments, and DFT often gives such a metal moments that the real one lacks, so this one's may not be real."]}, "run_times": {"this_calculation": ["r²SCAN single point with force-theorem magnetic anisotropy, stopped by an error, 3 runs (12 atoms, 256 k-points, spin-polarised): 74 s to 2.1 min each on 16 vCPUs (AMD EPYC), summing to 4.8 min."]}}